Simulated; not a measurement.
{"formula": "MoCoNi2", "space_group": "I-4m2", "property": "optical response and colour of a metal", "method": {"name": "r²SCAN", "program": "dft", "known_error": "In our tests on 21 metals, its reflectance near 633 nm missed the measured one by 4 percentage points in the median, but by 19 to 28 in copper, TiN and AuAl₂, and in an earlier test by 38 in VN."}, "notes": ["The spectrum is that of independent particles, without local fields or spin–orbit coupling. The free electrons' damping isn't calculated, but taken as 0.1 eV. The transitions between bands are smeared by 0.1 eV, and their lifetimes, which would smooth peaks and dips, are left out.", "A reflectance is a flat surface's at normal incidence, and the colour is that of its mirror reflection in daylight. They and ε are means over polarisations. The film is free-standing and has that mean ε, and the sunlight is AM1.5G. The sphere is far smaller than the wavelength, and a value for a range is a mean over photon energy.", "These are the figures of the magnetic order that is given, and can change much with that order. The plasma energy and colour can be far off if the moments are false.", "The lowest plasmon is taken as the first energy at which ε₁ rises through zero with an ε₂ under 2, or under 5 if that zero is sharp. The strongest peak of energy loss can lie far higher. Over 8 eV ε₁ often grazes zero, so the plasmon can be many eV wide, and another zero could have counted. Its energy hasn't been tested against measurement.", "The remaining notes are on the crystal's structure and ground state.", "r²SCAN puts the magnetic metals Cr, Fe and Co too low in energy beside many of their compounds, so one that has been made can seem unstable, most of all where that element is among its competing phases.", "r²SCAN can give a metal moments that are too large, or that the real one lacks, and can choose the wrong order."], "values": {"unscreened_plasma_energy_of_free_electrons_eV": 3.87, "least_unscreened_plasma_energy_over_polarisations_eV": 2.73, "polarisation_of_plasmon_and_onset": "across c", "lowest_plasmon_eV": 15.14, "interband_onset_eV": null, "reflectance_percent": {"450 nm": 69, "550 nm": 64, "633 nm": 62, "650 nm": 62}, "permittivity_at_633_nm": {"ε1": 9.6, "ε2": 42}, "interband_ε2": {"0.5 eV": 53, "0.75 eV": 53, "1 eV": 49, "1.25 eV": 45, "1.5 eV": 44, "2 eV": 42, "3 eV": 29, "5 eV": 7.3}, "colour_CIELAB": {"L*": 84, "a*": 1, "b*": -4, "C*": 4}, "sunlight_absorbed_by_an_opaque_piece_percent": 35, "daylight_through_a_10_nm_film_percent": 9, "width_of_hyperbolic_range_eV": 0.0, "absorption_of_a_small_sphere_in_water_um2_per_um3": {"400 to 700 nm": 6.5, "700 to 1350 nm": 2.7}, "mean_interband_ε2_from_800_to_2500_nm": 48}, "structure": {"cell": {"a": 3.605, "c": 7.152}, "sites": [["Mo", "2a", 0, 0, 0], ["Co", "2c", 0, 0.5, 0.25], ["Ni", "2b", 0, 0, 0.5], ["Ni", "2d", 0, 0.5, 0.75]], "relaxed_in": "r²SCAN", "starting_structure": "a calculated one from the Alexandria database"}, "ground_state": {"method": "r²SCAN", "program": "dft", "energy_above_hull_meV_per_atom": 71, "magnetic_order": "antiferromagnetic"}, "notes_on_the_results": {"notes": ["The free electrons' plasma energy is 3.87 eV (4.3 across c and 2.7 along c). The plasmon is given for light polarised across c, where the crystal conducts best. That polarisation's ε₁ first rises through zero at 0.63 eV, but with an ε₂ of 56 that is too damped to count as a plasmon. The lowest zero that is sharp, or has little loss, is the plasmon at 15.14 eV.", "Up to 8 eV, the mean ε₂ of the transitions between bands has a local peak of 5.1 at 7.6 eV. For light polarised across c, the ε₂ of the transitions between bands is already over 1 at 0.3 eV, the lowest energy that is looked at, so no onset is given. A clear window, in which it stays under 1 just above the plasmon, is looked for only where the plasmon lies under 5 eV.", "At 633 nm, depending on the polarisation, it reflects 63% across c and 61% along c, a contrast of 2 points.", "The absorption of a small sphere of it in water has no strong, clear peak between 0.5 and 5 eV, but rises to 56 μm² per μm³ by 5 eV. The sphere's plasmon needs ε₁ near −3.5 and a small ε₂.", "From 0.3 eV, the lowest energy that is looked at, to 0.62 eV, ε₁ is negative for one polarisation and positive for another, and that is the widest of several such stretches. But to count as hyperbolic it has to be larger in size than ε₂ in both, and no such range is 0.05 eV wide. Within that stretch it comes nearest at 0.39 eV, where ε is −59 + 95i across c and 39 + 63i along c."]}, "run_times": {"this_property": ["r²SCAN single point with independent-particle optics (8 atoms, 968 k-points, 484-point k-mesh for the optics, 139 bands, k·p interpolation between the k-points, spin-polarised): 3.5 min on 4 vCPUs (AMD EPYC)."]}}